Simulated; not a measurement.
{"formula": "AgHg2GaSe4", "space_group": "I-42m", "property": "phonon-limited electrical resistivity", "method": {"name": "An attempt at harmonic phonons and their coupling to the electrons by linear response in PBEsol, with spin–orbit coupling", "program": "dft", "known_error": "In our tests on 16 heavy metals it gave 0.6 to 1.3 times the measured resistivities, and typically 0.85 times."}, "notes": ["The second relaxation and the linear response have no dispersion forces.", "The second relaxation has no spin–orbit coupling.", "It's in PBEsol since we don't run r²SCAN's linear response with spin–orbit coupling.", "The remaining notes are on the crystal's structure and ground state.", "r²SCAN+rVV10 puts Cu's and Ag's filled d levels too high, so such a compound's gap is typically 0.6 to 1.1 eV too narrow, and can close."], "values": {"resistivity_300K_microohm_cm": null}, "structure": {"cell": {"a": 6.063, "c": 11.613}, "sites": [["Ag", "2a", 0, 0, 0], ["Hg", "4d", 0, 0.5, 0.25], ["Ga", "2b", 0, 0, 0.5], ["Se", "8i", 0.2346, 0.2346, 0.3849]], "relaxed_in": "r²SCAN+rVV10", "starting_structure": "a calculated one, made by putting other elements into a structure from the Materials Project or the Crystallography Open Database and relaxing it with the learned potential PET-OMat"}, "ground_state": {"method": "r²SCAN+rVV10", "program": "dft", "energy_above_hull_meV_per_atom": 14, "magnetic_order": "none"}, "notes_on_the_results": {"notes": ["No value is given. Its phonons are real at the calculated wavevectors but come out imaginary between them, as they do in a crystal that is nearly unstable, or on a mesh that is too coarse. One such is 1.3i meV, at q = (0.17, 0, 0) in the reciprocal axes of the cell that is given, which may be a real instability or the interpolation's fault. There were 2 runs, in which the phonons' mesh, the k-points and the Fermi surface's mesh stood for supercells of the following widths. At 12, 35 and 94 Å, some phonons came out imaginary between the calculated wavevectors. At 17, 34 and 101 Å, the run couldn't be completed. For the linear response, the crystal was first relaxed again in PBEsol, where its volume is 0.6% smaller."]}, "run_times": {"this_property": ["PBEsol single point, 2 runs (8 atoms): 9 s (75 k-points) and 35 s (432 k-points) on 4 vCPUs (Intel Xeon).", "PBEsol relaxation (8 atoms, 200 k-points, 4 steps): 35 s on 4 vCPUs (Intel Xeon).", "PBEsol+SOC DFPT electron–phonon coupling with its ground state, Boltzmann resistivity and Eliashberg equations, stopped early after an imaginary phonon (8 atoms, 243 k-points, 9-point q-mesh): 5.6 h on 60 vCPUs (Intel Xeon).", "PBEsol+SOC DFPT electron–phonon coupling with its ground state, Boltzmann resistivity and Eliashberg equations, stopped by an error (8 atoms, 128 k-points, 16-point q-mesh): 5.0 h on 60 vCPUs (Intel Xeon).", "Together these used 633 vCPU-hours."]}}